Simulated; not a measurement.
{"formula": "C10H10AuCl5N2", "space_group": "Ibam", "property": "spin–orbit splittings at the band edges", "method": {"name": "r²SCAN with spin–orbit coupling", "program": "dft", "known_error": "In our tests on 11 semiconductors with no atom heavier than tellurium, r²SCAN's split-off energies were typically 5% under the measured ones (in Carrier and Wei, arXiv:cond-mat/0403409), while its gaps are usually too narrow, and its spin splittings have had only one test against measurement (Sakano et al., arXiv:1205.3005)."}, "notes": ["The bands, and so the gap, were made self-consistent with spin–orbit coupling, with no atom moved.", "The crystal has an inversion, which with time reversal keeps every level twofold, so no band's spins are split.", "Coordinates of k are in the reciprocal axes of the conventional cell."], "caution": "The crystal's structure or ground state is in some doubt; see the notes after the results.", "values": {"r²SCAN_gap_without_the_coupling_eV": 1.81, "r²SCAN_gap_with_the_coupling_eV": 1.81, "valence_top_at": "near k = (0.5, 0, 0)", "conduction_bottom_at": "Γ", "valence_spin_splitting_meV": 0, "valence_spin_splitting_coefficient_α_eV_Å": 0, "conduction_spin_splitting_meV": 0, "conduction_spin_splitting_coefficient_α_eV_Å": 0}, "structure": {"cell": {"a": 7.552, "b": 12.916, "c": 14.613}, "sites": [["N", "8g", 0, 0.2325, 0.25], ["H", "8g", 0, 0.1511, 0.25], ["H", "16k", 0.1226, 0.2342, 0.1236], ["H", "16k", 0.1248, 0.4288, 0.1173], ["Au", "4c", 0, 0, 0], ["C", "8g", 0, 0.443, 0.25], ["C", "16k", 0.0694, 0.2821, 0.1778], ["C", "16k", 0.0689, 0.3888, 0.1755], ["Cl", "4a", 0, 0, 0.25], ["Cl", "8j", 0.1368, 0.8406, 0], ["Cl", "8j", 0.2303, 0.5828, 0]], "relaxed_in": "r²SCAN+rVV10", "starting_structure": "a measured one from the Crystallography Open Database"}, "ground_state": {"method": "r²SCAN+rVV10", "program": "dft", "energy_above_hull_meV_per_atom": 183, "magnetic_order": "none"}, "notes_on_the_results": {"notes": ["Without the coupling, neither edge is a threefold level that lies clear of the other bands, so no split-off energy is given.", "The remaining notes are on the crystal's structure and ground state.", "In our tests on crystals of molecules, so narrow a gap in r²SCAN+rVV10 was typically 25 to 40% narrower than HSE06's."]}, "run_times": {"this_property": ["r²SCAN single point, 2 runs (56 atoms): 8 s (72 k-points) and 15 s (3×3×3 k-mesh) on 16 vCPUs.", "r²SCAN single point with band energies, 2 runs (56 atoms, 3×3×3 k-mesh): 12 s (bands at 36 k-points) and 12 s (bands at 19 k-points) on 16 vCPUs.", "r²SCAN+SOC single point with band energies (56 atoms, 3×3×3 k-mesh, with a search for the band edges over many further k-points): 21 s on 16 vCPUs (AMD EPYC).", "Together these used 18 vCPU-minutes."]}}